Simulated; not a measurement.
{"formula": "C7H7LiO4", "space_group": "P2_1/c", "property": "point defect", "of": {"defect": "O vacancy", "site": ["O", "4e", 0.2353, 0.0538, 0.2519]}, "method": {"name": "r²SCAN+rVV10 supercell at one k-point, searched from several starting structures in PBEsol, corrected for its size, and set against HSE06's band edges", "program": "VASP 6.6.1, with our DFT code for the band edges and the permittivity, and pydefect 0.10.1 for the correction", "known_error": "Seven anion vacancies' levels were 0.6 eV from measured ones on average; formation energies were 0.5 eV off for Schottky and Frenkel pairs, nearly all in halides, and a like calculation of neutral oxygen vacancies was 0.8 eV off."}, "notes": ["The remaining notes are on the crystal's structure and ground state.", "The gap in r²SCAN+rVV10 is typically 20 to 30% too narrow, by our tests."], "caution": "Some of these results are doubtful; see the notes after them.", "structure": {"cell": {"a": 12.871, "b": 4.673, "c": 12.708, "beta": 109.86}, "sites": [["Li", "4e", 0.0037, 0.0501, 0.3523], ["H", "4e", 0.0959, -0.0215, 0.8491], ["H", "4e", 0.142, 0.2192, 0.7897], ["H", "4e", 0.1816, 0.6048, 0.7142], ["H", "4e", 0.2864, 0.5833, 0.4201], ["H", "4e", 0.3888, 0.0628, 0.7808], ["H", "4e", 0.4401, 0.2303, 0.4696], ["H", "4e", 0.488, -0.034, 0.6497], ["C", "4e", 0.1549, 0.7183, 0.5386], ["C", "4e", 0.2509, 0.5212, 0.5711], ["C", "4e", 0.2837, 0.118, 0.1757], ["C", "4e", 0.309, 0.0347, 0.9982], ["C", "4e", 0.3673, 0.177, 0.7019], ["C", "4e", 0.3949, 0.2298, 0.0261], ["C", "4e", 0.4224, 0.1235, 0.6274], ["O", "4e", 0.0737, 0.1379, 0.7946], ["O", "4e", 0.1136, 0.7035, 0.938], ["O", "4e", 0.1165, 0.7061, 0.1145], ["O", "4e", 0.2353, 0.0538, 0.2519]], "relaxed_in": "r²SCAN+rVV10", "starting_structure": "a measured one from the Crystallography Open Database"}, "values": {"host_band_gap_eV": 4.26, "stable_charges": [0], "transition_levels": [], "formation_energy_with_fermi_level_at_valence_band_top_eV": {"0": -0.04}, "formation_energy_with_fermi_level_in_mid_gap_eV": -0.04, "growth_for_these_energies": {"chemical_potentials_from_elements_at_0_K_eV": {"O": -2.56}, "in_equilibrium_with": ["the phases into which the crystal would decompose, in its place", "elemental C", "solid CH₄ from the Materials Project", "solid H₂O from the Materials Project"]}}, "ground_state": {"method": "r²SCAN+rVV10", "program": "our DFT code", "energy_above_hull_meV_per_atom": 133, "magnetic_order": "none"}, "notes_on_the_results": {"notes": ["Charges from +2 to −2 were calculated, in a supercell of 152 atoms whose images lie 9.3 Å apart. There, at one mean-value k-point, away from Γ, VASP relaxed nine defect structures with PBEsol, and then, with r²SCAN+rVV10, the best at each charge that the defect held. A relaxation stops, often at its first step in the second functional, once it is predicted to gain under 4 meV more in the first or 8 meV in the second, and that gain is counted. One that runs out of steps may have up to 50 meV left. The size correction (after Kumagai and Oba) uses a static permittivity of 3.3 to 4.3 by axis. Of three sites it is on the one that is lowest at a charge of 0, by 1.29 and 2.36 eV in PBEsol. Its other charges were started only there, and on another site its levels may differ. Of the four sites that O has, only three were calculated.", "Aligned by the mean electrostatic potential, HSE06's valence-band top lies 0.41 eV below r²SCAN+rVV10's, and its conduction-band bottom 0.40 eV above r²SCAN+rVV10's, whose gap is 3.45 eV with the supercell's settings. Unless it is said below, a deep level stays put while those edges move, so its depth changes by that edge's shift.", "The defect is neutral at every Fermi level, with no level in the gap.", "At a charge of 0, one H atom nearby moves 1.1 Å, into the empty site, and then has 1 C at 1.09 Å.", "By these energies the crystal can't form from H₂ and O₂ at 1000 K and 1 bar (−0.71 eV for H and −1.10 eV for O), so, of the growths that its competing phases allow, the one that needs the least of those gases is taken, whether or not it is the best. These energies put the crystal 133 meV per atom above its competing phases of other formulas, so it is taken as level with them, which narrows the chemical potentials' range or fixes them.", "No growth is in equilibrium with so unstable a crystal. Its own atoms' chemical potentials are on average 0.13 eV higher than those that are used, and one element's may be many times that, which would shift the formation energies, but not the levels. When neutral it costs about nothing, so it mixes freely with the host.", "Only the nearest neighbours are listed, so longer bonds may be left out. HSE06 often makes so wide a gap too narrow, by a few tenths of an eV or, in the widest, by over 2 eV, so levels may lie further from one edge or both than is given, and one just inside the true gap may be missed. The edges' error also passes into the formation energies of charged states, and of those with a shallow or localised carrier."]}, "run_times": {"this_property": ["Our DFT code, r²SCAN single point, 2 runs (76 atoms): 10 s (16 k-points) and 19 s (60 k-points) on 16 vCPUs (AMD EPYC).", "Our DFT code, r²SCAN single point with band energies, 3 runs (76 atoms): from 11 s (16 k-points, bands at 5 k-points) to 23 s (16 k-points, bands at 55 k-points) on 16 vCPUs (AMD EPYC), summing to 52 s.", "Our DFT code, HSE06 single point (76 atoms, 12 k-points): 2.0 min on 32 vCPUs (AMD EPYC).", "Our DFT code, r²SCAN DFPT Γ-point phonons, permittivity and Born charges with their ground state (76 atoms, 16 k-points, further k-points of its own for the field's response): 4.2 min on 16 vCPUs (AMD EPYC).", "pydefect, finite-size charge corrections, 6 runs: 3 to 11 s each on 4 vCPUs, summing to 26 s.", "Its runs, timed or not, include those on the perfect crystal, and any on an element, but not those behind its hull of competing phases."]}}